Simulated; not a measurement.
{"formula": "Y2CrCoSi2C", "space_group": "Cm", "property": "magnetic ground state among collinear orders", "method": {"name": "r²SCAN", "program": "dft", "known_error": "On metals of V to Ni other than oxides and halides in our tests, it told rightly whether a magnet has a net moment or is an antiferromagnet in 82 of 96, made strong magnets' net moments 14% too large on average, and gave moments to 13 of 22 that have no magnetic order. Its competing phases and elements may have used any of our builds. Put on one zero, their energies agreed within 0.13 meV per atom in nine of ten, but about one magnetic run in fifty ended in another state."}, "notes": ["The moments are spins alone, and a site's is that within a sphere whose radius is about 0.4 of its atom's shortest bond.", "A label such as Si2 counts that element's sites, in the structure's order.", "The polarisation is averaged over about 0.1 eV.", "Moments that are too large can reverse the polarisation's sign, as they do in iron.", "r²SCAN puts the magnetic metals Cr, Fe and Co too low in energy beside many of their compounds, so one that has been made can seem unstable, most of all where that element is among its competing phases.", "In our tests r²SCAN made most magnetic metals' net moments too large, a few by over half. A weak moment can be several times too large, and even a large one may not be real."], "caution": "Some of these results are doubtful; see the notes after them.", "structure": {"cell": {"a": 10.698, "b": 3.916, "c": 6.84, "beta": 129.31}, "sites": [["Y", "2a", 0, 0, 0], ["Y", "2a", 0.1237, 0, 0.5843], ["Cr", "2a", 0.3619, 0, 0.1993], ["Co", "2a", 0.7651, 0, 0.3838], ["Si", "2a", 0.4011, 0, 0.5829], ["Si", "2a", 0.7073, 0, 0.9909], ["C", "2a", 0.5626, 0, 0.2924]], "relaxed_in": "r²SCAN", "starting_structure": "a calculated one from the Open Quantum Materials Database"}, "values": {"magnetic_order": "ferrimagnetic", "kind_of_order_is_decided_in_this_method": true, "net_moment_μB_per_formula_unit": 1.1, "magnetisation_T": 0.12, "site_moments_μB": {"Cr": 1.24, "Co": -0.43, "Si2": -0.04, "C": -0.11}, "spin_polarisation_at_fermi_level_percent": 27, "list_of_orders": [{"order": "parallel spins on Cr with Co opposed", "energy_meV_per_magnetic_atom": 0}, {"order": "spins opposed in none of the Cr–Cr pairs at 3.92 Å, none at 5.70 Å, all at 5.73 Å and all at 6.84 Å", "energy_meV_per_magnetic_atom": 18.5}, {"order": "spins opposed in none of the Cr–Cr pairs at 3.92 Å, all at 5.70 Å, none at 5.73 Å and all at 6.84 Å", "energy_meV_per_magnetic_atom": 38}, {"order": "spins opposed in none of the Cr–Cr pairs at 3.92 Å, all at 5.70 Å, all at 5.73 Å and none at 6.84 Å", "energy_meV_per_magnetic_atom": 44}, {"order": "spins opposed in all of the Cr–Cr pairs at 3.92 Å, half at 5.70 Å, half at 5.73 Å and none at 6.84 Å", "energy_meV_per_magnetic_atom": 90}]}, "ground_state": {"method": "r²SCAN", "program": "dft", "energy_above_hull_meV_per_atom": 11}, "notes_on_the_results": {"notes": ["By their coarse meshes of k-points, the list's energies can be several meV off.", "No state is clearly lower than this one, of those found from 19 collinear starts. The list's distances and energies, per Cr, are from rougher runs with fewer k-points, on the structure relaxed from parallel spins. With the two compared states relaxed and with the full k-points, the best other state whose large spins aren't parallel lies 17.1 meV per Cr higher. The list leaves out further states, from +97 up."]}}